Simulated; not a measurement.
{"title": "HCl replacing NH₂ on (*O)₃Si(NH₂), on α-cristobalite SiO₂(101) with 4.9 single silanols per nm²", "sort": "exchange of an end group", "process": "chemical etching, by neutral molecules or atoms in a vacuum, with no ions, light or solvent", "equation": "(*O)₃Si(NH₂) + HCl(g) → (*O)₃SiCl + NH₃(g)", "notation": "A star marks an atom that is bound to the rest of the solid, a dot a dangling bond, and (g) one molecule or atom in the gas.", "surface": "α-cristobalite SiO₂(101) with 4.9 single silanols per nm². On the reacting Si atom, NH₂ took the place of OH.", "molecules": ["HCl, hydrogen chloride"], "series": [{"series": "A molecule breaks one of a surface atom's bonds (the proton's relay: none; the surface: α-cristobalite SiO₂(101) with 4.9 single silanols per nm²; the site: 1; the bond: to NH₂; the atom's end groups: (NH₂); the atom's bonds to the solid: 3)", "what_changes": "the etchant", "here": "HCl"}, {"series": "A molecule breaks one of a surface atom's bonds (the etchant: HCl; the proton's relay: none; the surface: α-cristobalite SiO₂(101) with 4.9 single silanols per nm²; the site: 1; the atom's bonds to the solid: 3; the kind of bond: an end group's)", "what_changes": "the atom's end groups", "here": "(NH₂), bond to NH₂"}, {"series": "A molecule breaks one of a surface atom's bonds (the etchant: HCl; the proton's relay: none; the atom's end groups: (NH₂); the atom's bonds to the solid: 3; the kind of bond: an end group's)", "what_changes": "the surface and its site", "here": "α-cristobalite SiO₂(101) with 4.9 single silanols per nm²; site 1; (*O)₃Si(NH₂); bond to NH₂"}], "method": {"slab": "The slab was cut from the bulk crystal, with two sheets of tetrahedra. Its lowest layers are held at the bulk's places, and their cut bonds are capped with H. Its top was annealed with the learned potential PET-MAD-S 1.6, and r²SCAN+rVV10 then chose among several forms. For this record DFT relaxed all but the 40 held atoms of the slab's 113 (Si₃₂NH₁₇O₆₃), in a periodic cell of 12.86 by 12.86 Å at 99° (1.63 nm²) that is 25 Å high. The cell's sides and the held atoms' places were set beforehand, with our DFT code, another plane-wave PAW code.", "dft": "Plane-wave PAW DFT in VASP 6.6.1, with a cutoff of 500 eV, the Γ point alone, Gaussian smearing of 0.01 eV and a dipole correction. Each gas is one molecule in a box, at the same cutoff. The PAW datasets are VASP's Cl_h, H_GW, N_GW_new, O_GW_new and Si, whose projectors are applied in real space on slabs. Structures were converged on r²SCAN+rVV10's own forces, to 0.03 eV/Å unless a doubt says otherwise, by our optimiser, in which a learned potential only chooses the next point. Each energy is then a single point from a fresh start, with its total moment held at a whole number. Where a closed shell on a slab had orbitals that polarise easily, or a narrow gap, a start with opposed moments was tried too, and a triplet if that won, if the gap was narrow or, in r²SCAN+rVV10, if one atom had filled and empty levels close together. A molecule with a small gap was tried at other total moments. Other methods began from r²SCAN+rVV10's moments, and on a slab kept an open shell's total. The lowest state is given, and that search can miss a lower one. The values in HSE06-D3(BJ), rev-vdW-DF2 and RPBE are such single points on r²SCAN+rVV10's structures, and not those methods' own minima or saddles. RPBE has no dispersion term, so can put a state that dispersion binds, as it does a large adsorbed molecule, far too high. Short launches in RPBE start each run, seed its spins, and print the charges of r²SCAN+rVV10's orbitals, which they then hold still. Their energies and forces, of which VASP can warn, aren't used. HSE06's exact exchange is on VASP's coarser grid (PRECFOCK = Fast), which by an estimate puts about 1% of such cases off by 0.02 to 0.05 eV, or over 10% of a small value.", "search": "Paths were searched with the potential PET-MAD (PET-MAD-S 1.6, learned from r²SCAN without spin), with D3(BJ) added. From 1 choice of reacting atoms it relaxed 175 poses with the bonds half made, tried to climb from 25 of them to saddles, and drove the bonds from 16 other starts, and found 26 paths, repeats included. 3 of the lowest paths were then tried in DFT. The record gives one that runs downhill from the gas if there is one, and otherwise the lowest, preferring those without side reactions. Each saddle has a negative curvature in DFT, and was followed down on both sides. A lower path, or another reaction altogether, may exist. Any barrier between the gas and the path's start wasn't searched for in DFT. Beside those counts, a second search from 36 new starts, with another learned potential, offered DFT one further path. The lowest product was also sought by a second search, from new starts. Adsorbed forms were then sought again, by 228 relaxations on PET-MAD, this time also keeping those in which a proton passes to a base. Some began on the nearby NH₂ groups, which was only tried for hydrogen halides. DFT relaxed 1 of the new forms.", "clusters": "A value “on a cluster” is the slab's in HSE06-D3(BJ), plus the named method's less HSE06-D3(BJ)'s on H6ClNO3Si, which is cut from each structure around the reacting atoms, with H on its 3 cut bonds. A gas is its own cluster. Those runs are PySCF's, all-electron and scalar-relativistic (X2C), with density fitting and no counterpoise correction. The functionals are in x2c-TZVPPall with added diffuse functions, and the VV10 and rVV10 terms are evaluated on densities that were converged without them. CCSD(T) is on restricted Hartree–Fock orbitals in x2c-TZVPPall, with a frozen core, and without the empty natural orbitals that MP2 and HSE06 hardly fill. MP2 adds those orbitals and the step to x2c-QZVPPall with diffuse functions, without extrapolating. Whatever the cluster leaves out, such as most of a molecule's binding by dispersion, stays the hybrid's. As a test of the cut, the change from r²SCAN+rVV10 to HSE06-D3(BJ) in the reaction energy differs by 0.03 eV between cluster and slab, or 17% of that value. In six steps of deposition, ωB97M-V's values on a cluster lay a mean 0.07 eV (6%) from its values on the whole slab in our DFT code, mostly binding more, and 0.19 eV (25%) for one adsorption.", "zero_point_terms": "They are harmonic, from the vibrations of 9 atoms at and around the reacting bonds, with all the others held. DFT's are from central differences of 0.03 Å, which soften the turning of an X–H, so that a free H₂'s or HF's reads up to about 200i cm⁻¹. "}, "known_errors": ["Where 17 saddles from the same search were set against experiments, mostly for small molecules on silicon and metals, r²SCAN+rVV10's energy from the gas was off by 0.38 eV on average (70% of their mean size), and too low in 16. Against seven measured activation energies of eliminations from silanes, halodisilanes and germanes in the gas, r²SCAN+rVV10 with zero-point terms was off by 0.18 eV on average (8%), and missed our mark on the changes between like reactions (0.28 eV off, or about 100% of their mean size). On those molecules ωB97M-V (7%) and CCSD(T) (5%) met our marks. The highest step of one atom's removal didn't predict the measured activation energies of eight whole etches of Si and SiO₂, and missed our mark. Three of those, all by halogens or their atoms, had a stage for which no path to a stable product was found, and the other five were off by 0.8 eV on average (about 80%). These checks, and any counts of repeated searches, are from calculations in our DFT code, another code. The quickest 26 of 28 steps that were searched afresh in both codes had the same sort of outcome, though in one a search found only a part of the path. Their r²SCAN+rVV10 barriers and other energies differed by a mean 0.018 eV (under 2%), and by at most 0.05 eV but for two reaction energies (0.13 and 0.28 eV), whose searches probably found different products. The other 2 weren't compared.", "In a random 44 steps with a whole barrier, a harder search from another seed moved that by a mean 0.04 eV (3%), and lowered no highest saddle by over 0.05 eV, but in two it found only a barrier 0.3 or 0.5 eV (5 or 48%) higher. Of eight with a partial or stray path, it lowered one by 1.05 eV (75% of those barriers' mean). Of 11 with no barrier, it gave a saddle in one. ", "Energies are electronic ones, extrapolated to no smearing, with no zero-point, thermal or entropy terms and no spin–orbit coupling. They hold for this slab and coverage, and the slab's size wasn't varied for this case.", "A lower adsorbed form may still lie nearby. "], "doubts": ["Some of these results are doubtful; see the notes after them."], "reacting_bonds": {"mechanism_searched": "The reacting Si atom gains Cl, and the N atom from which it parts gains H.", "site_and_mechanism": "directly", "bonds_to_form": ["Si81–Cl114", "N111–H115"], "bonds_to_break": ["Cl114–H115", "Si81–N111"]}, "outcome": "Two saddles were found on the path.", "values": [{"quantity": "barrier, for a later part of the step", "definition": "The energy of saddle 2 less that of the path's start. It's the path's largest rise from a minimum to a later saddle.", "eV": {"r²SCAN+rVV10": 0.77, "CCSD(T) on a cluster": 0.68, "HSE06-D3(BJ)": 0.79, "rev-vdW-DF2": 0.77, "RPBE": 0.89, "ωB97M-V on a cluster": 0.66}, "agreement": "The slab's 3 methods with dispersion span 0.02 eV, or 3% of r²SCAN+rVV10's value.", "zero_point_term_to_add_eV": {"r²SCAN+rVV10": -0.01}}, {"quantity": "saddle's energy from the gas, for a later part of the step", "definition": "The energy of saddle 2 less that of the reactants apart. It's negative where the saddle lies below the gas's level.", "eV": {"r²SCAN+rVV10": -0.1, "CCSD(T) on a cluster": 0.01, "HSE06-D3(BJ)": -0.07, "rev-vdW-DF2": -0.02, "RPBE": 0.41, "ωB97M-V on a cluster": -0.07}, "agreement": "The slab's 3 methods with dispersion agree on the sign, and span 0.08 eV. RPBE, without dispersion, has the opposite sign to r²SCAN+rVV10.", "zero_point_term_to_add_eV": {"r²SCAN+rVV10": 0.16}}, {"quantity": "reverse barrier, for a part of the step", "definition": "The energy of saddle 2 less that of the path's end. It's the largest such rise on the way back from the path's end.", "eV": {"r²SCAN+rVV10": 0.33, "CCSD(T) on a cluster": 0.39, "HSE06-D3(BJ)": 0.36, "rev-vdW-DF2": 0.34, "RPBE": 0.58, "ωB97M-V on a cluster": 0.32}, "agreement": "The slab's 3 methods with dispersion span 0.03 eV, or 9% of r²SCAN+rVV10's value.", "zero_point_term_to_add_eV": {"r²SCAN+rVV10": 0.06}}, {"quantity": "adsorption energy", "definition": "The energy of the path's start less that of the reactants apart. It's negative where the gas binds, and includes a proton's move to a base. Only places near the reacting sites were searched.", "eV": {"r²SCAN+rVV10": -0.86, "CCSD(T) on a cluster": -0.68, "HSE06-D3(BJ)": -0.86, "rev-vdW-DF2": -0.8, "RPBE": -0.48, "ωB97M-V on a cluster": -0.74}, "agreement": "The slab's 3 methods with dispersion agree on the sign, and span 0.06 eV, or 7% of r²SCAN+rVV10's value. RPBE, without dispersion, has the same sign as r²SCAN+rVV10.", "zero_point_term_to_add_eV": {"r²SCAN+rVV10": 0.16}}, {"quantity": "reaction energy", "definition": "The energy of the products apart less that of the reactants apart. It's negative where the step releases energy. The surface after was relaxed from this path's end, and may not be in its lowest form.", "eV": {"r²SCAN+rVV10": -0.19, "CCSD(T) on a cluster": -0.18, "HSE06-D3(BJ)": -0.22, "rev-vdW-DF2": -0.16, "RPBE": -0.26, "ωB97M-V on a cluster": -0.19}, "agreement": "The slab's 3 methods with dispersion agree on the sign, and span 0.06 eV, or 32% of r²SCAN+rVV10's value. RPBE, without dispersion, has the same sign as r²SCAN+rVV10.", "zero_point_term_to_add_eV": {"r²SCAN+rVV10": 0.06}}, {"quantity": "reaction energy before anything leaves", "definition": "The energy of the path's end less that of the reactants apart.", "eV": {"r²SCAN+rVV10": -0.43, "CCSD(T) on a cluster": -0.38, "HSE06-D3(BJ)": -0.44, "rev-vdW-DF2": -0.37, "RPBE": -0.17, "ωB97M-V on a cluster": -0.4}, "agreement": "The slab's 3 methods with dispersion agree on the sign, and span 0.07 eV, or 16% of r²SCAN+rVV10's value. RPBE, without dispersion, has the same sign as r²SCAN+rVV10.", "zero_point_term_to_add_eV": {"r²SCAN+rVV10": 0.1}}, {"quantity": "desorption energy of what leaves", "definition": "The energy of the products apart less that of the path's end. It includes the surface's relaxation afterwards, and no barrier to it was searched for.", "eV": {"r²SCAN+rVV10": 0.23, "CCSD(T) on a cluster": 0.2, "HSE06-D3(BJ)": 0.21, "rev-vdW-DF2": 0.21, "RPBE": -0.1, "ωB97M-V on a cluster": 0.21}, "agreement": "The slab's 3 methods with dispersion agree on the sign, and span 0.02 eV, or 9% of r²SCAN+rVV10's value. RPBE, without dispersion, has the opposite sign to r²SCAN+rVV10.", "zero_point_term_to_add_eV": {"r²SCAN+rVV10": -0.04}}], "rate_constants": {"about": "log₁₀ of rates in s⁻¹ over one saddle at one site, by harmonic transition-state theory. Each takes its method's energies, and r²SCAN+rVV10's quantum vibrations of the atoms that the zero-point terms cover, with those under 50 cm⁻¹ raised to that. The spread is that of the methods with dispersion. It isn't the whole error, since tunnelling, other paths, anharmonic motion and the other atoms' entropy are left out. None is given where a barrier is too low for the theory, or from a molecule that the method binds by under 3kT. They haven't been checked against measurements, and aren't rates of growth or etching.", "tables": [{"of": "From the gas over saddle 2. It's for a free site and an ideal gas at 1 Torr, and holds while adsorbed molecules mostly desorb again. None is given where they would mostly fill the site. That saddle is only a later part's, and an earlier one may lie higher.", "rates": [{"celsius": 25, "log10_per_second": {"r²SCAN+rVV10": null, "CCSD(T) on a cluster": -0.1, "HSE06-D3(BJ)": null, "rev-vdW-DF2": null, "RPBE": -6.9, "ωB97M-V on a cluster": 1.3}}, {"celsius": 250, "log10_per_second": {"r²SCAN+rVV10": 2.1, "CCSD(T) on a cluster": 1.1, "HSE06-D3(BJ)": 1.9, "rev-vdW-DF2": 1.4, "RPBE": -2.8, "ωB97M-V on a cluster": 1.9}, "spread_in_decades": 1.0}, {"celsius": 600, "log10_per_second": {"r²SCAN+rVV10": 2.4, "CCSD(T) on a cluster": 1.8, "HSE06-D3(BJ)": 2.2, "rev-vdW-DF2": 1.9, "RPBE": -0.6, "ωB97M-V on a cluster": 2.2}, "spread_in_decades": 0.6}]}, {"of": "From the path's start over saddle 2. That saddle is only a later part's, and an earlier one may lie higher.", "rates": [{"celsius": 25, "log10_per_second": {"r²SCAN+rVV10": -0.1, "CCSD(T) on a cluster": 1.4, "HSE06-D3(BJ)": -0.5, "rev-vdW-DF2": -0.2, "RPBE": -2.2, "ωB97M-V on a cluster": 1.7}, "spread_in_decades": 2.2}, {"celsius": 250, "log10_per_second": {"r²SCAN+rVV10": 5.7, "CCSD(T) on a cluster": 6.6, "HSE06-D3(BJ)": 5.5, "rev-vdW-DF2": 5.7, "RPBE": 4.5, "ωB97M-V on a cluster": 6.7}, "spread_in_decades": 1.2}, {"celsius": 600, "log10_per_second": {"r²SCAN+rVV10": 8.9, "CCSD(T) on a cluster": 9.4, "HSE06-D3(BJ)": 8.8, "rev-vdW-DF2": 8.8, "RPBE": 8.2, "ωB97M-V on a cluster": 9.5}, "spread_in_decades": 0.7}]}, {"of": "Backwards from the path's end over saddle 2. The molecule can desorb instead, so this doesn't rank gases by how readily they react. That saddle is only a later part's, and an earlier one may lie higher.", "rates": [{"celsius": 25, "log10_per_second": {"r²SCAN+rVV10": 4.5, "CCSD(T) on a cluster": 3.5, "HSE06-D3(BJ)": 3.9, "rev-vdW-DF2": 4.2, "RPBE": null, "ωB97M-V on a cluster": 4.5}, "spread_in_decades": 1.0}, {"celsius": 250, "log10_per_second": {"r²SCAN+rVV10": 7.0, "CCSD(T) on a cluster": 6.5, "HSE06-D3(BJ)": 6.7, "rev-vdW-DF2": 6.9, "RPBE": null, "ωB97M-V on a cluster": 7.0}, "spread_in_decades": 0.5}]}]}, "notes": ["A separate search over sites and conformers found no product of this equation alone that lies more than 0.05 eV below this path's."], "states": {"about": "All of these are r²SCAN+rVV10's, unless a key names another method. An atom's number is its place in the cell, and a bonded neighbour is any atom within about 1.3 times the sum of the covalent radii, which at a saddle can be a mere contact. Energies count from the surface before the step, with any arriving gas far away. An imaginary wavenumber is from DFT's curvature along a direction that the optimiser's model gave, so its size is roughly a lower limit. Stiff vibrations are the harmonic ones above 1300 cm⁻¹, of the atoms around the reacting bonds alone. A slab's gap and edges are those of the whole thin slab at its k-points, surface states and underside included, so they aren't the material's own. Where a molecule has no bound empty level, its LUMO is a state of its box. The dipole is the whole cell's, and is positive where its positive end is on top. Bader's charges are from VASP's smooth valence density, in basins that critic2 found, and in tests lay up to 0.23 e from those of our DFT code (about 6% of Si's, and 10% of H's). ", "in_order": [{"state": "the surface before the step", "is": "a minimum", "lengths_Å": {"Si81–N111": 1.71}, "stiff_vibrations_per_cm": [1583, 3484, 3585], "bonded_neighbours_Å": {"Si81": "O85 1.62, O57 1.62, O78 1.63, N111 1.71", "N111": "H113 1.01, H112 1.02, Si81 1.71"}, "bader_charges_e": {"Si81": 3.21, "N111": -1.68}, "gap_eV": {"r²SCAN+rVV10": 6.04, "HSE06-D3(BJ)": 6.96}, "band_edges_from_the_vacuum_eV": {"r²SCAN+rVV10": {"highest_filled": -7.45, "lowest_empty": -1.41}, "HSE06-D3(BJ)": {"highest_filled": -8.25, "lowest_empty": -1.28}}, "dipole_e_Å": 0.07}, {"state": "the arriving gas", "is": "a molecule of HCl", "lengths_Å": {"Cl114–H115": 1.28}, "stiff_vibrations_per_cm": [2979], "bonded_neighbours_Å": {"Cl114": "H115 1.28", "H115": "Cl114 1.28"}, "bader_charges_e": {"Cl114": -0.3, "H115": 0.3}, "homo_lumo_gap_eV": {"r²SCAN+rVV10": 7.79, "HSE06-D3(BJ)": 8.3}}, {"state": "the adsorbed complex", "is": "a minimum off the path, the lowest that was found with the gas whole, which may lie at another site", "energy_eV": -0.5, "lengths_Å": {"Cl114–H115": 1.36, "H115–O98": 1.54, "Cl114–H108": 2.33}, "stiff_vibrations_per_cm": [1579, 1941, 3476, 3570], "bonded_neighbours_Å": {"O98": "H102 0.99, Si74 1.65", "H108": "O105 0.97", "Cl114": "H115 1.36", "H115": "Cl114 1.36"}, "bader_charges_e": {"O98": -1.48, "H108": 0.68, "Cl114": -0.49, "H115": 0.46, "sum over the atoms from the gas": -0.03}, "gap_eV": {"r²SCAN+rVV10": 6.27, "HSE06-D3(BJ)": 7.19}, "dipole_e_Å": -0.01}, {"state": "the path's start", "is": "a minimum", "energy_eV": -0.86, "lengths_Å": {"Si81–Cl114": 3.89, "N111–H115": 1.11, "Cl114–H115": 1.83, "Si81–N111": 1.81}, "stiff_vibrations_per_cm": [1428, 1569, 1605, 2151, 3357, 3482], "bonded_neighbours_Å": {"Si81": "O78 1.59, O85 1.60, O57 1.60, N111 1.81", "N111": "H113 1.02, H112 1.03, H115 1.11, Si81 1.81", "Cl114": "none", "H115": "N111 1.11"}, "bader_charges_e": {"Si81": 3.21, "N111": -1.54, "Cl114": -0.72, "H115": 0.53, "sum over the atoms from the gas": -0.19}, "gap_eV": {"r²SCAN+rVV10": 5.33, "HSE06-D3(BJ)": 6.11}, "dipole_e_Å": -0.39}, {"state": "saddle 1", "is": "a saddle", "energy_eV": -0.18, "lengths_Å": {"Si81–Cl114": 2.63, "N111–H115": 1.02, "Cl114–H115": 2.37, "Si81–N111": 1.89}, "angles_deg": {"H115–Cl114–Si81": 58, "N111–Si81–Cl114": 74, "Cl114–H115–N111": 102, "Si81–N111–H115": 111}, "stiff_vibrations_per_cm": [1375, 1587, 1629, 3325, 3392, 3475], "bonded_neighbours_Å": {"N111": "H115 1.02, H113 1.03, H112 1.03, Si81 1.89", "Cl114": "Si81 2.63", "H115": "N111 1.02"}, "bader_charges_e": {"Si81": 3.17, "N111": -1.51, "Cl114": -0.74, "H115": 0.52}, "gap_eV": {"r²SCAN+rVV10": 5.45, "HSE06-D3(BJ)": 6.26}, "dipole_e_Å": -0.06}, {"state": "intermediate 1", "is": "a minimum", "energy_eV": -0.24, "lengths_Å": {"Si81–Cl114": 2.26, "N111–H115": 1.02, "Cl114–H115": 2.61, "Si81–N111": 1.97}}, {"state": "saddle 2", "is": "a saddle", "energy_eV": -0.1, "lengths_Å": {"Si81–Cl114": 2.09, "N111–H115": 1.02, "Cl114–H115": 2.87, "Si81–N111": 2.58}, "angles_deg": {"H115–Cl114–Si81": 72, "N111–Si81–Cl114": 74, "Cl114–H115–N111": 78, "Si81–N111–H115": 103}, "stiff_vibrations_per_cm": [1648, 1652, 3431, 3556, 3566], "bonded_neighbours_Å": {"N111": "H112 1.02, H113 1.02, H115 1.02", "Cl114": "Si81 2.09", "H115": "N111 1.02"}, "bader_charges_e": {"Si81": 3.17, "N111": -1.23, "Cl114": -0.75, "H115": 0.41}, "gap_eV": {"r²SCAN+rVV10": 5.76, "HSE06-D3(BJ)": 6.64}, "dipole_e_Å": 0.05}, {"state": "the path's end", "is": "a minimum", "energy_eV": -0.43, "lengths_Å": {"Si81–Cl114": 2.04, "N111–H115": 1.01, "Cl114–H115": 2.82, "Si81–N111": 4.21}, "stiff_vibrations_per_cm": [1649, 1660, 3434, 3557, 3564], "bonded_neighbours_Å": {"N111": "H115 1.01, H112 1.01, H113 1.02", "Cl114": "Si81 2.04", "H115": "N111 1.01"}, "bader_charges_e": {"Si81": 3.18, "N111": -1.22, "Cl114": -0.76, "H115": 0.4}, "gap_eV": {"r²SCAN+rVV10": 5.1, "HSE06-D3(BJ)": 6.05}, "dipole_e_Å": 0.07}, {"state": "the surface after the step", "is": "a minimum", "lengths_Å": {"Si81–Cl114": 2.04}, "bonded_neighbours_Å": {"Cl114": "Si81 2.04"}, "bader_charges_e": {"Si81": 3.18, "Cl114": -0.76}, "gap_eV": {"r²SCAN+rVV10": 6.65, "HSE06-D3(BJ)": 7.7}, "band_edges_from_the_vacuum_eV": {"r²SCAN+rVV10": {"highest_filled": -8.23, "lowest_empty": -1.58}, "HSE06-D3(BJ)": {"highest_filled": -9.12, "lowest_empty": -1.42}}, "dipole_e_Å": -0.13}, {"state": "the leaving gas", "is": "a molecule of NH₃", "lengths_Å": {"N111–H115": 1.01}, "stiff_vibrations_per_cm": [1662, 1662, 3443, 3565, 3565], "bonded_neighbours_Å": {"N111": "H115 1.01, H112 1.01, H113 1.01", "H115": "N111 1.01"}, "bader_charges_e": {"N111": -1.2, "H115": 0.39}, "homo_lumo_gap_eV": {"r²SCAN+rVV10": 6.21, "HSE06-D3(BJ)": 6.76}}]}, "structures": {"about": "Positions in Å of the reacting groups and the atoms that hold them, with the vacuum along +z. The minima and saddles are r²SCAN+rVV10's. The slab is periodic in its plane, so two bonded atoms may be printed a cell apart."}, "notes_on_the_results": {"doubts": ["No saddle was located for that, and one may lie higher."]}, "run_times": ["relaxations with the learned potential PET-MAD and D3(BJ) (113 atoms): 50 s on 8 vCPUs (Intel Xeon).", "search for the step's paths with the learned potential PET-MAD and D3(BJ) (115 atoms): 4,589 s on 16 vCPUs (AMD EPYC).", "starts for a second search with the learned potential PET-MAD and D3(BJ) (115 atoms): 266 s on 8 vCPUs (Intel Xeon).", "searches for saddles and their ends with a learned potential, and not DFT (115 atoms): 162 s on one shared H100.", "single points on a second search's paths with the learned potential PET-MAD and D3(BJ) (115 atoms): 72 s on 4 vCPUs (AMD EPYC).", "search for the lowest product with the learned potential PET-MAD and D3(BJ) (115 atoms): 246 s on 16 vCPUs (Intel Xeon).", "first guesses at the step's saddles with the learned potential PET-MAD and D3(BJ) (115 atoms): 450 s on 16 vCPUs (AMD EPYC).", "relaxations with a learned potential, and not DFT (111 atoms): 20 s on one shared H100.", "checks of the proposed structures with the learned potential PET-MAD and D3(BJ) (115 atoms): 66 s on 8 vCPUs (AMD EPYC).", "search for adsorbed complexes with the learned potential PET-MAD and D3(BJ), 2 runs (115 atoms): 571 to 651 s each on 16 vCPUs (Intel Xeon).", "single points of a molecule or a capped cluster in HSE06-D3(BJ), ωB97M-V, r²SCAN+rVV10, in a triple-zeta basis, in PySCF, 9 runs (2 to 12 atoms): 6 to 78 s each on 8 vCPUs (AMD EPYC, Intel Xeon).", "CCSD(T) of a molecule or a capped cluster in a triple-zeta basis, with MP2 in a quadruple-zeta one, in PySCF, 9 runs (2 to 12 atoms): 8 to 135 s each on 8 vCPUs (AMD EPYC, Intel Xeon)."]}